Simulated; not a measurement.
{"formula": "LiAl(NH2)4", "space_group": "P2_1/c", "property": "point defect", "of": {"defect": "N on Al's site"}, "method": {"name": "r²SCAN+rVV10 supercell at one k-point, searched from several starting structures in PBEsol, corrected for its size, and set against HSE06's band edges", "program": "VASP 6.6.1, with our DFT code for the band edges and the permittivity, and pydefect 0.10.1 for the correction"}, "notes": ["Charges from +2 to 0 were calculated, in a supercell of 112 atoms whose images lie 10.1 Å apart. There, at one mean-value k-point, away from Γ, VASP relaxed 13 defect structures with PBEsol, and then, with r²SCAN+rVV10, the best at each charge that the defect held. A relaxation stops, often at its first step in the second functional, once it is predicted to gain under 4 meV more in the first or 8 meV in the second, and that gain is counted. One that runs out of steps may have up to 50 meV left. The size correction (after Kumagai and Oba) uses a static permittivity of 3.7 to 4.4 by axis.", "Only the nearest neighbours are listed, so longer bonds may be left out.", "The remaining notes are on the crystal's structure and ground state.", "The gap in r²SCAN+rVV10 is typically 20 to 30% too narrow, by our tests."], "caution": "Some of these results are doubtful; see the notes after them.", "values": {"stable_charges": null, "transition_levels": null, "formation_energy_with_fermi_level_at_valence_band_top_eV": null, "formation_energy_with_fermi_level_in_mid_gap_eV": null}, "structure": {"cell": {"a": 7.173, "b": 7.07, "c": 11.601, "beta": 126.99}, "sites": [["Li", "4e", 0.1507, 0.0384, 0.3772], ["Al", "4e", 0.3631, 0.7373, 0.3569], ["N", "4e", 0.2063, 0.5404, 0.2252], ["N", "4e", 0.2578, 0.7409, 0.969], ["N", "4e", 0.2618, 0.5381, 0.75], ["N", "4e", 0.3113, 0.2382, 0.017], ["H", "4e", 0.1023, 0.6953, 0.4274], ["H", "4e", 0.1421, 0.5592, 0.6422], ["H", "4e", 0.2088, 0.5474, 0.1385], ["H", "4e", 0.2368, 0.2498, 0.5686], ["H", "4e", 0.2461, 0.115, 0.9605], ["H", "4e", 0.2525, 0.0942, 0.7633], ["H", "4e", 0.3657, 0.7203, 0.5742], ["H", "4e", 0.3913, 0.038, 0.2605]], "relaxed_in": "r²SCAN+rVV10", "starting_structure": "a calculated one from the Open Quantum Materials Database"}, "ground_state": {"method": "r²SCAN+rVV10", "program": "our DFT code", "energy_above_hull_meV_per_atom": 0, "magnetic_order": "none"}, "notes_on_the_results": {"notes": ["The band edges are HSE06's, by our DFT code, 5.0 eV apart. Aligned by the mean electrostatic potential, HSE06's valence-band top lies 0.69 eV below r²SCAN+rVV10's, and its conduction-band bottom 0.38 eV above r²SCAN+rVV10's, whose gap is 3.94 eV with the supercell's settings. Unless it is said below, a deep level stays put while those edges move, so its depth changes by that edge's shift.", "The defect's levels aren't settled, since at a charge of +2 a run didn't finish or didn't settle.", "The study goes on without counting those runs of the defect, so none of the numbers below is settled. As the Fermi level rises through the gap, the defect's charge goes from +2 to +1, then 0. (+2/+1) lies 0.36 eV above the valence-band top and 4.65 eV below the conduction-band bottom. (+1/0) lies 2.31 eV above the valence-band top and 2.69 eV below the conduction-band bottom.", "At a charge of +2, it has 4 N at 1.39 to 1.51 Å, where Al had 4 N at 1.87 Å, and 4 H atoms have moved 0.8 to 1.0 Å off their sites. At a charge of +1, with one unpaired electron and 85% of the atoms' spin on two N, it has 3 N at 1.34 to 1.42 Å, where Al had 4 N at 1.87 Å (of which 1 N is now 3.11 Å away), and lies 0.9 Å off the site, and one H atom has moved 2.4 Å off its site. At a charge of 0, it has 3 N at 1.44 to 1.47 Å, where Al had 4 N at 1.87 Å (of which 1 N is now 3.32 Å away), and lies 1.0 Å off the site, and 2 H atoms have moved 1.7 to 1.9 Å towards the defect's site.", "Formation energy, not settled: 5.84 eV with the Fermi level in mid-gap (3.17 eV at the valence-band top and 5.84 eV at the conduction-band bottom), with chemical potentials, counted from the elements at 0 K, of −1.03 eV for N and −2.33 eV for Al, in equilibrium with N₂ gas at 1000 K and 1 bar, solid AlN from the Materials Project and solid LiNH₂ from the Materials Project. By these energies the crystal can't form from H₂ and N₂ at 1000 K and 1 bar (−0.71 eV for H and −1.03 eV for N), so the growth that needs the least of those gases is taken, whether or not it is the best.", "At a charge of +1 the defect can capture an electron from the conduction-band bottom, which frees 2.69 eV. Its luminescence isn't settled, since its levels aren't, so these numbers are only for information. The atoms then move, by 3.8 amu^½ Å in mass-weighted distance, and give 1.43 eV to phonons, so the emission peaks at 1.26 eV. Of that relaxation, 0.30 eV is the correction for the cell's size, mostly for the ions' polarisation beyond it. The motion and its forces are only those within the cell. By the forces that set off that motion, the phonons' mean energy is 99 meV, and so the Huang–Rhys factor is 14. That makes the band 0.89 eV wide at half its height in the cold, and 0.91 eV at 300 K. The two states' parabolas cross 0.28 eV up, which is the classical barrier to capture without light. Any error in HSE06's gap passes into these energies.", "At a charge of +2 and 0 at least one starting structure didn't settle, or rearranged the whole cell, and is left out. No run was made at a negative charge, since the search stops where PBEsol shows no level of the defect's own for more electrons, so such a state isn't ruled out.", "The remaining notes are on the crystal's structure and ground state.", "Learned potentials relaxed some other structures of this formula and put them higher, and DFT didn't calculate them, so one may still be lower."], "on_the_method": {"known_error": "This sort of defect wasn't checked systematically, but donors' levels deeper than 0.1 eV were 0.4 eV from measured ones on average, and anion vacancies' 0.6 eV; formation energies were 0.5 eV off for Schottky and Frenkel pairs, nearly all in halides, and a like calculation of neutral oxygen vacancies was 0.8 eV off."}}, "run_times": {"this_property": ["Our DFT code, r²SCAN single point, 2 runs (56 atoms): 7 s (96 k-points) and 12 s (24 k-points) on 16 vCPUs.", "Our DFT code, r²SCAN single point with band energies, 3 runs (56 atoms): from 5 s (24 k-points, bands at 5 k-points) to 14 s (48 k-points, bands at 4 k-points) on 16 vCPUs, summing to 28 s.", "Our DFT code, HSE06 single point (56 atoms, 12 k-points): 1.9 min on 16 vCPUs (Intel Xeon).", "Our DFT code, r²SCAN DFPT Γ-point phonons, permittivity and Born charges with their ground state (56 atoms, 24 k-points, further k-points of its own for the field's response): 1.9 min on 16 vCPUs (Intel Xeon).", "pydefect, finite-size charge corrections, 14 runs: 2 to 3 s each on 4 vCPUs (AMD EPYC), summing to 36 s.", "Its runs, timed or not, include those on the perfect crystal, and any on an element, but not those behind its hull of competing phases."]}}